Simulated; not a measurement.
{"formula": "LaYAu2", "space_group": "Amm2", "property": "Mössbauer parameters", "of": {"nucleus": "197Au"}, "method": {"name": "r²SCAN", "program": "dft", "known_error": "Those of linear gold(I) were 11 to 38% too small, and those of square-planar gold(III) up to 1.9 mm/s off, most of all where the measured one is near zero."}, "notes": ["Spin–orbit coupling is left out, which can move the gradients at and beside Au. In our tests it moved some heavy elements' by next to nothing, and Bi's in Bi₂Se₃ by over half.", "Where the asymmetry is near 1, the signs and Vzz's axis say little.", "The line was fitted to shifts from −1.47 to +2.45 mm/s, so one outside that range may be further off."], "structure": {"cell": {"a": 4.718, "b": 3.881, "c": 11.249}, "sites": [["La", "2a", 0, 0, 0], ["Y", "2b", 0.5, 0, 0.2735], ["Au", "2a", 0, 0, 0.7263], ["Au", "2b", 0.5, 0, 0.5505]], "relaxed_in": "r²SCAN", "starting_structure": "a calculated one from the Open Quantum Materials Database"}, "values": {"sites": {"Au1": {"isomer_shift_mm_per_s": null, "quadrupole_splitting_mm_per_s": -1.71, "Vzz_1e21_V_per_m2": -15.8, "asymmetry": 0.35, "Vzz_axis": "along a"}, "Au2": {"isomer_shift_mm_per_s": null, "quadrupole_splitting_mm_per_s": 3.29, "Vzz_1e21_V_per_m2": 27.2, "asymmetry": 0.95, "Vzz_axis": "along b"}}}, "ground_state": {"method": "r²SCAN", "program": "dft", "energy_above_hull_meV_per_atom": 20, "magnetic_order": "none"}, "notes_on_the_results": {"notes": ["The parameters are for atoms at rest. Velocities are for the γ ray of 77.3 keV. The splitting has the sign of eQVzz, for the ground level's tabulated quadrupole moment Q of +547 mb (Stone, IAEA, INDC(NDS)-0833, 2021). A site's number counts its element's sites in the structure's order.", "At Au1 the isomer shift comes out as +6.68 mm/s.", "At Au2 the isomer shift comes out as +7.07 mm/s.", "By Löwdin's projections in the DFT code, Au1's d orbitals hold 9.57 electrons, and dxy + dx²−y² − (dxz + dyz)/2 − dz² is 0.00, with z along the axis of Vzz; Au2's d orbitals hold 9.56 electrons, and dxy + dx²−y² − (dxz + dyz)/2 − dz² is −0.01, with z along the axis of Vzz. These counts move charge from anions to cations, so they compare only between sites with like neighbours, and to about 0.03 electron. A positive imbalance makes Vzz more positive, but uneven p orbitals, which aren't counted, often outweigh it.", "The isomer shift is against a source in Pt, from the density at the nucleus by a straight line that is fitted to the measured shifts of 12 sites. It misses those by nearly a fifth of their range, so the shift isn't given as a value."]}, "run_times": {"this_property": ["r²SCAN single point with electric field gradients (4 atoms, 9,600 k-points): 94 s on 16 vCPUs (Intel Xeon).", "r²SCAN single point with electric field gradients on a coarser k-mesh as a check (4 atoms, 3,900 k-points): 2.4 min on 4 vCPUs (Intel Xeon).", "r²SCAN single point (4 atoms, 1,920 k-points): 55 s on 4 vCPUs (AMD EPYC).", "Together these used 38 vCPU-minutes."]}}